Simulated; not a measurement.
{"material": "Pm-3m SrTl(111) on P6₃/mmc Ti₂AlN(0001)", "family": "joints between two conductors", "design": {"substrate": "Ti2AlN", "film": "SrTl", "fit": 1}, "method": "One abrupt interface between two stoichiometric slabs in vacuum, at 0 K, with the film strained to the substrate. Indices are on the axes of each space group's standard setting. Each crystal was relaxed beforehand in r²SCAN+rVV10 in VASP. The learned potential PET-MAD ranked its faces and endings, and with D3 chose the arrangement, and but for magnetic metals and some other magnets set the film's thinning and inner displacements and each slab's far face, which DFT holds as they are. r²SCAN+rVV10 in our DFT code (PAW, 480 eV, dipole correction) relaxed up to 6 Å on each side of the interface, and the same atoms of each slab alone, for up to three pairs of endings. The values are those of the pair with the highest work of separation less the cost of its two cuts, which is the potential's less what the bare slabs gain in DFT.", "check_against_measurements": {"summary": "The works were compared with published values for 30 pairs. The 6 pairs of solid elements, whose values rest on estimated surface energies, were 0.27 J/m² off (root mean square), but the 24 of a metal on a carbide, nitride or boride, mostly measured as liquid drops and then raised by 28% (the median by which the solid metals' calculated surface energies exceed their liquids' measured surface tensions), were 1.3 J/m² too high on average, and their differences hardly beat predicting none (1.15 against 1.26 J/m²). The work functions of 41 faces, nearly all of elements, were 0.31 eV off, and 0.11 eV too low on average. Works between other compounds, and the distance, are unchecked. About a fifth of the library was added after this comparison: most of its magnets, ordered alloys and semimetals, every crystal of over 24 atoms, and those with Pr, Nd or a noble gas.", "properties": {"work of separation": {"bar": "missed, with an error in a change of 1.18 J/m², against a bar of 0.45 and 1.44 for predicting no change", "least_change_taken_as_resolved": "1.45 J/m²"}, "contact potential": {"bar": "missed, with an error in a change of 0.41 eV, against a bar of 0.30 and 0.82 for predicting no change", "least_change_taken_as_resolved": "0.45 eV"}}}, "warnings": ["Nothing tests how far the two crystals would react in time, or whether this interface could be grown. Other faces, endings or oxygen contents can give very different values."], "caution": "Some of these results are doubtful; see the notes after them.", "substrate": {"formula": "Ti2AlN", "space_group": "P6_3/mmc", "lattice_lengths_A": [2.975, 2.975, 13.605], "face": "(0001)", "cells_in_the_ending": 1, "outer_planes_before_relaxing": "Ti, N at 1.2 Å, Ti at 2.3 Å", "on_the_relaxed_bare_face": "each element's outermost atom lies at a depth of 0.0 Å for Ti, 1.1 Å for N and 4.5 Å for Al", "bare_work_function_eV": 4.87}, "film": {"formula": "SrTl", "space_group": "Pm-3m", "lattice_lengths_A": [4.033, 4.033, 4.033], "face": "(111)", "cells_in_the_ending": 1, "outer_planes_before_relaxing": "Tl, Sr at 1.2 Å, Tl at 2.3 Å", "on_the_relaxed_bare_face": "each element's outermost atom lies at a depth of 0.0 Å for Tl and 0.8 Å for Sr", "note": "The lattice lengths are the unstrained crystal's, and the bare levels the strained film's.", "bare_work_function_eV": 3.41}, "fit": "1 cell of SrTl(111) on 4 of Ti₂AlN(0001), with [01-1] along [11-20], in 30.7 Å² and 42 atoms; the film is strained by +4.3% and +4.3% in the plane and −1.5% along its normal", "values": {"work_of_separation_J_per_m2": 2.64, "shortest_distance_across_A": 2.91, "contact_potential_eV": -1.47}, "standard_errors": {}, "definitions": {"work_of_separation_J_per_m2": "The energy to part the interface into two relaxed slabs, with the film still strained.", "shortest_distance_across_A": "The shortest distance between an atom of the substrate and one of the film.", "contact_potential_eV": "The film's work function less the substrate's, on the bare faces that join."}, "search": ["the learned potential PET-MAD, with D3's dispersion, relaxed 64 placings of 4 pairs of endings, and has a work of separation of 2.81 J/m² for this one", "Ti₂AlN ends, before relaxing and in one cell of its face, in Ti, N at 1.2 Å, Ti at 2.3 Å", "SrTl ends, before relaxing and in one cell of its face, in Tl, Sr at 1.2 Å, Tl at 2.3 Å"], "other_endings": ["in the same DFT with SrTl ending in Sr, Tl at 1.2 Å, Sr at 2.3 Å, which ranks 0.72 J/m² behind: contact potential −2.29 eV and work of separation 1.92 J/m², with a bare work function of 2.58 eV for SrTl and Tl–Ti nearest across (its joined cell's furthest atom, of Tl, moved 1.01 Å; less sure, for a slab that may have changed form)", "in the same DFT with Ti₂AlN ending in Al, Ti at 2.2 Å, which ranks 0.98 J/m² behind: contact potential −0.63 eV and work of separation 1.69 J/m², with a bare work function of 4.04 eV for Ti₂AlN and Tl–Al nearest across (its joined cell's furthest atom, of Tl, moved 0.26 Å)"], "bonding": "shortest distance across 2.91 Å (Tl–Ti, the film's atom first); contacts within 1.17 times their covalent radii and 0.7 Å of both atoms' shortest: Tl–Ti 19.6 per nm² at 2.91–3.01 Å, Sr–Ti 3.3 per nm² at 3.25 Å", "structure": {"cell_A": [[5.95, 0.0, 0.0], [-2.975, 5.153, 0.0], [0.0, 0.0, 38.4]], "symbols": "Al Ti N Ti Al Ti N Ti Al Ti N Ti Al Ti N Ti Al Ti N Ti Al Ti N Ti Al Ti N Ti Al Ti N Ti Sr Tl Sr Tl Sr Tl Sr Tl Sr Tl", "substrate_atoms": 32, "positions_from_the_learned_potential_A": [[0.0, 1.71, 7.38], [1.49, 0.86, 9.61], [5.95, 0.0, 10.78], [-0.0, 1.72, 11.94], [1.49, 0.86, 14.15], [-0.0, 1.71, 16.36], [2.97, 5.15, 17.52], [1.49, 0.85, 18.61], [-1.49, 4.29, 7.38], [-0.0, 3.43, 9.61], [4.46, 2.58, 10.78], [-1.49, 4.29, 11.94], [-0.0, 3.44, 14.15], [-1.49, 4.29, 16.36], [4.46, 2.57, 17.49], [-0.0, 3.43, 18.68], [2.98, 1.71, 7.38], [4.46, 0.86, 9.61], [2.97, 0.0, 10.78], [2.97, 1.72, 11.94], [4.46, 0.86, 14.15], [2.98, 1.71, 16.36], [0.0, 5.15, 17.52], [4.46, 0.86, 18.68], [1.49, 4.29, 7.38], [2.97, 3.43, 9.61], [1.49, 2.58, 10.78], [1.49, 4.29, 11.94], [2.98, 3.44, 14.15], [1.49, 4.29, 16.38], [1.49, 2.57, 17.52], [2.98, 3.43, 18.67], [-1.49, 2.58, 31.02], [1.49, 4.3, 30.08], [1.49, 0.86, 28.85], [-1.48, 2.57, 27.67], [1.49, 4.29, 26.58], [1.49, 0.86, 25.42], [-1.49, 2.58, 24.34], [1.48, 4.29, 21.2], [1.47, 0.86, 21.9], [4.44, 2.58, 21.1]], "relaxed_positions_A": [[0.0, 1.71, 7.38], [1.49, 0.86, 9.61], [5.95, 0.0, 10.78], [-0.0, 1.72, 11.94], [1.49, 0.86, 14.15], [0.0, 1.71, 16.38], [2.98, 5.15, 17.55], [1.49, 0.86, 18.65], [-1.49, 4.29, 7.38], [-0.0, 3.43, 9.61], [4.46, 2.58, 10.78], [-1.49, 4.29, 11.94], [0.0, 3.44, 14.15], [-1.48, 4.29, 16.38], [4.46, 2.57, 17.53], [-0.0, 3.43, 18.69], [2.98, 1.71, 7.38], [4.46, 0.86, 9.61], [2.97, 0.0, 10.78], [2.97, 1.72, 11.94], [4.46, 0.86, 14.15], [2.98, 1.71, 16.38], [0.0, 5.15, 17.56], [4.46, 0.86, 18.69], [1.49, 4.29, 7.38], [2.97, 3.43, 9.61], [1.49, 2.58, 10.78], [1.49, 4.29, 11.94], [2.98, 3.44, 14.15], [1.49, 4.29, 16.39], [1.49, 2.57, 17.55], [2.98, 3.43, 18.69], [-1.47, 2.57, 31.04], [1.5, 4.3, 30.1], [1.51, 0.86, 28.87], [-1.46, 2.57, 27.7], [1.51, 4.28, 26.6], [1.49, 0.86, 25.45], [-1.49, 2.58, 24.35], [1.49, 4.29, 21.16], [1.48, 0.86, 21.9], [4.45, 2.58, 21.06]], "largest_force_eV_per_A": 0.013}, "notes_on_the_results": {"warnings": ["The joined cell has rearranged, moving an atom of Tl in SrTl by 2.0 Å, and another search could end elsewhere.", "The crystals have begun to react or mix, and the values include that. These atoms have lost at least half of their shortest bonds to their own crystal, and are bonded to the other: 1 Tl of SrTl (from Sr to Ti)."]}, "run_times": ["structure search with the learned potential PET-MAD and D3 (42 atoms): 86 s on 16 vCPUs (AMD EPYC).", "r²SCAN+rVV10 relaxation of a slab in our DFT code, 7 runs (10 to 42 atoms): 22 to 96 s each on 16 vCPUs (AMD EPYC, Intel Xeon).", "r²SCAN+rVV10 single point of a slab in our DFT code, 7 runs (10 to 42 atoms): 13 to 51 s each on 16 vCPUs (AMD EPYC, Intel Xeon)."]}